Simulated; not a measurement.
{"formula": "CaMgAuIn", "space_group": "C2/m", "property": "Mössbauer parameters", "of": {"nucleus": "197Au"}, "method": {"name": "r²SCAN", "program": "dft", "known_error": "Those of linear gold(I) were 11 to 38% too small, and those of square-planar gold(III) up to 1.9 mm/s off, most of all where the measured one is near zero."}, "notes": ["Spin–orbit coupling is left out, which can move the gradients at and beside Au and In. In our tests it moved some heavy elements' by next to nothing, and Bi's in Bi₂Se₃ by over half.", "The line was fitted to shifts from −1.47 to +2.45 mm/s, so one outside that range may be further off."], "values": {"sites": {"Au": {"isomer_shift_mm_per_s": null, "quadrupole_splitting_mm_per_s": 1.47, "Vzz_1e21_V_per_m2": 13.8, "asymmetry": 0.15, "Vzz_axis": "towards a neighbouring Ca"}}}, "structure": {"cell": {"a": 10.522, "b": 4.524, "c": 7.994, "beta": 91.19}, "sites": [["Ca", "4i", 0.0629, 0, 0.2552], ["Mg", "4i", 0.3455, 0, 0.0586], ["Au", "4i", 0.2251, 0, 0.7545], ["In", "4i", 0.3578, 0, 0.4451]], "relaxed_in": "r²SCAN", "starting_structure": "a calculated one from the Open Quantum Materials Database"}, "ground_state": {"method": "r²SCAN", "program": "dft", "energy_above_hull_meV_per_atom": 40, "magnetic_order": "none"}, "notes_on_the_results": {"notes": ["The parameters are for atoms at rest. Velocities are for the γ ray of 77.3 keV. The splitting has the sign of eQVzz, for the ground level's tabulated quadrupole moment Q of +547 mb (Stone, IAEA, INDC(NDS)-0833, 2021).", "At Au the isomer shift comes out as +5.05 mm/s.", "By Löwdin's projections in the DFT code, Au's d orbitals hold 9.70 electrons, and dxy + dx²−y² − (dxz + dyz)/2 − dz² is 0.00, with z along the axis of Vzz. These counts move charge from anions to cations, so they compare only between sites with like neighbours, and to about 0.03 electron. A positive imbalance makes Vzz more positive, but uneven p orbitals, which aren't counted, often outweigh it.", "The isomer shift is against a source in Pt, from the density at the nucleus by a straight line that is fitted to the measured shifts of 12 sites. It misses those by nearly a fifth of their range, so the shift isn't given as a value."]}, "run_times": {"this_property": ["r²SCAN single point with electric field gradients (8 atoms, 2,160 k-points): 32 s on 16 vCPUs (Intel Xeon).", "r²SCAN single point with electric field gradients on a coarser k-mesh as a check (8 atoms, 980 k-points): 2.5 min on 4 vCPUs (Intel Xeon).", "r²SCAN single point (8 atoms, 480 k-points): 19 s on 16 vCPUs (Intel Xeon).", "Together these used 24 vCPU-minutes."]}}